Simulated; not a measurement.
{"formula": "RhCu3Zn6", "space_group": "P2_1/m", "property": "Bader charges", "method": {"name": "r²SCAN, with Bader's analysis of the density", "program": "our DFT code", "known_error": "In our tests on over 100 crystals, our DFT code's and VASP's mean charges of an element differed by 0.01 e in the median, and by about 0.3 e at most, in perchlorates, where our DFT code's match a calculation with all the electrons."}, "notes": ["Sites are numbered by element in the order of the structure's list, and are given only where an element's atoms differ by 0.05 e or more.", "A Bader charge is not an oxidation state: in a salt it's usually smaller, and in an alloy it also counts how the atoms share the space.", "Our own script averages the atoms' charges, and gives any maximum of the density on a bond between two like atoms of a non-metal or metalloid to those atoms.", "Electrons between the atoms, as in an electride, count as an atom's unless the density has a maximum there."], "caution": "The crystal's structure or ground state is in some doubt; see the notes after the results.", "structure": {"cell": {"a": 7.807, "b": 3.9, "c": 8.537, "beta": 96.07}, "sites": [["Rh", "2e", 0.0633, 0.25, 0.3899], ["Cu", "2e", 0.2514, 0.25, 0.0119], ["Cu", "2e", 0.4436, 0.25, 0.5954], ["Cu", "2e", 0.6548, 0.25, 0.1931], ["Zn", "2e", 0.1503, 0.25, 0.7021], ["Zn", "2e", 0.371, 0.25, 0.3036], ["Zn", "2e", 0.538, 0.25, 0.8984], ["Zn", "2e", 0.7511, 0.25, 0.4894], ["Zn", "2e", 0.843, 0.25, 0.7953], ["Zn", "2e", 0.9452, 0.25, 0.0958]], "relaxed_in": "r²SCAN", "starting_structure": "a calculated one from the Alexandria database"}, "values": {"mean_charges_e": {"Rh": -0.64, "Cu": -0.16, "Zn": 0.19}, "charges_of_unlike_sites_e": {"Zn1": 0.28, "Zn2": 0.17, "Zn3": 0.12, "Zn4": 0.28, "Zn5": 0.18, "Zn6": 0.12}, "mean_basin_volumes_Å3": {"Rh": 16.9, "Cu": 12.9, "Zn": 12.3}}, "ground_state": {"method": "r²SCAN", "program": "our DFT code", "energy_above_hull_meV_per_atom": 45, "magnetic_order": "none"}, "notes_on_the_results": {"notes": ["The remaining notes are on the crystal's structure and ground state.", "Started from a learned potential's guess instead, DFT relaxes the crystal into another form, with space group P2_1/m and 12.87 Å³ per atom, which is 21 meV per atom lower, and which the energy above the hull doesn't count."]}, "run_times": {"this_property": ["Our DFT code, r²SCAN single point with Bader charges (20 atoms, 360 k-points): 62 s on 16 vCPUs (Intel Xeon)."]}}